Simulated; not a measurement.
{"material": "amorphous SiO₂/largely crystalline HfO₂ with an oxide layer of 75% Mg and 25% La", "family": "dipole layers between amorphous silica and largely crystalline hafnia", "design": {"dopant": "La", "codopant": "Mg", "share": 75}, "added_cations_1e14_per_cm2": {"La": 1.81, "Mg": 5.44}, "method": "Learned potentials made this structure. NEP89 quenched the two films, and PET-MAD relaxed them, and then, with every mass set to 25 u, melted the middle of the stack at 5000 K, held it at 3200 K for 4.5 ps, cooled it to 1400 K in 9 ps and then to 100 K, and relaxed it. r²SCAN at 500 eV (PAW, Γ point, dipole correction) then relaxed it for up to 12 steps, towards 0.12 eV/Å. Atoms tagged 0 stayed where the potentials put them, and those tagged 2 moved as one body. The undoped stacks' and crystalline oxides' values were calculated beforehand in the DFT code, with the same PAW files. A threshold shift is the vacuum step of a blank, which is the same stack with a layer of HfO₂, less this stack's.", "check_against_measurements": "This method missed its check: for six elements, differences between mean shifts were 0.32 V off, where 0.25 was allowed and predicting no change gives 0.44. That supports a large change's direction, and not its size. The other quantities are unchecked.", "limits": "There is no silicon channel, gate metal or fixed charge, and the layer was put at the interface by hand. The potentials have no explicit long-range electrostatics. PET-MAD's energies favour large dipoles more than r²SCAN's do, so it probably exaggerates differences between layers. The slab's free faces can set its gap. The melt's height is fixed by an assumed volume for each oxide, which the added thickness mostly repeats.", "note": "This is one small glass. Its step scatters from glass to glass by 0.6 to 1.2 V, depending on the layer, so only the mean of many is a prediction. A state's shares are as the DFT code divides it among the atoms, and another division would give other shares.", "zero_of_the_shifts": "The blank only adds HfO₂ to HfO₂, which should shift nothing, yet its vacuum step lies 0.26 ± 0.05 V from that of the stack with no layer, for an unknown cause. So the zero of these shifts is unsure by about that much, and those from the blank were mostly more negative than the measured ones.", "threshold_shift_of_all_cells_V": {"mean": -0.414, "standard_error": 0.083, "cells": 127, "mean_from_the_stack_with_no_layer": -0.152}, "r2SCAN": {"vacuum_step_hafnia_less_silica_eV": -2.312, "slab_gap_eV": 4.065, "highest_filled_state_shares": {"Si": 0.04, "O": 0.95, "Hf": 0.0, "Mg": 0.01, "La": 0.0}, "lowest_empty_state_shares": {"Si": 0.0, "O": 0.41, "Hf": 0.58, "Mg": 0.01, "La": 0.01}, "threshold_shift_V": 0.007, "largest_force_left_eV_per_angstrom": 0.11, "dopants": {"La": {"effective_coordination_number": 5.03, "oxygen_bond_angstrom": 2.449, "share_of_its_oxygens_on_Si": 0.5, "share_of_its_oxygens_on_Hf": 0.4}, "Mg": {"effective_coordination_number": 3.56, "oxygen_bond_angstrom": 1.973, "share_of_its_oxygens_on_Si": 0.67, "share_of_its_oxygens_on_Hf": 0.39}}, "Si_O_Si_bridges": 41, "oxygens_on_one_Si": 14, "O_O_bonds": 0}, "structure_from_the_learned_potentials": {"cell_angstrom": [10.5, 10.5, 29.0], "elements": "Si O Si Si Si O O Si O O Si O O O O O Si O Si O O O O Si O Si Si O O O O Si O O O Si Si Si O O O Si Si Si Si O Si O O O O O O Si O O Si O O O O O O O O O Si O O Si O O Hf Hf O O O O Hf O Hf O O O O O O O Hf O O O O Hf Hf O O O Hf Hf O O Hf Hf O O O Hf O O O O O O O Hf Hf O Hf O O O O O O O O Hf O Hf O Hf Hf O O Hf O Hf O Hf O Hf Hf O O O O O O Mg O O La Mg Mg La Mg O Mg O Mg", "tags": "00010100000110000111010101100011010000111011011010101100001101001110101121222121112211121121222212212221221122112221221111221112121121122122111111111111111111111", "positions_angstrom": [[4.517, 4.554, 6.462], [3.075, 4.313, 7.155], [4.161, 9.939, 6.479], [7.837, 7.222, 12.494], [8.043, 7.101, 6.545], [4.528, 0.568, 10.426], [4.951, 3.144, 5.805], [3.866, 0.668, 8.96], [1.1, 3.578, 8.822], [8.564, 9.489, 8.911], [5.426, 1.963, 6.822], [8.541, 0.291, 11.278], [3.324, 1.109, 15.826], [9.339, 2.092, 8.55], [1.422, 2.11, 6.715], [8.844, 5.83, 5.948], [1.598, 0.598, 7.295], [8.936, 6.104, 12.909], [4.747, 1.772, 11.524], [8.242, 8.087, 11.182], [9.036, 8.365, 6.607], [5.036, 8.354, 11.906], [6.899, 2.22, 7.388], [0.391, 3.09, 14.354], [2.257, 0.732, 8.774], [5.222, 6.83, 11.399], [8.919, 9.456, 10.522], [7.51, 6.721, 8.042], [4.508, 1.939, 8.176], [8.569, 0.456, 6.653], [2.244, 8.246, 12.015], [0.988, 9.29, 11.917], [5.689, 4.797, 7.569], [3.828, 6.073, 11.74], [2.621, 10.382, 6.26], [6.006, 6.187, 8.341], [9.541, 4.578, 6.664], [8.461, 1.982, 7.169], [7.458, 8.26, 13.716], [5.671, 6.318, 9.909], [0.069, 9.194, 10.614], [9.264, 9.726, 7.443], [2.482, 6.61, 12.499], [10.38, 9.38, 14.715], [1.624, 3.633, 7.269], [6.193, 2.338, 11.704], [2.474, 1.7, 12.39], [5.227, 0.574, 6.007], [6.478, 6.305, 12.337], [0.638, 4.596, 6.404], [1.252, 5.724, 12.14], [5.017, 7.252, 7.62], [1.586, 2.676, 13.306], [7.473, 9.486, 14.803], [9.304, 4.631, 8.297], [4.519, 5.859, 5.471], [5.155, 7.275, 5.994], [0.322, 10.137, 7.488], [0.682, 2.109, 15.639], [3.272, 2.58, 11.255], [6.736, 7.377, 5.61], [0.047, 8.888, 13.189], [4.384, 8.617, 5.572], [4.37, 9.854, 8.118], [7.565, 5.658, 15.555], [9.573, 3.499, 10.725], [1.751, 0.897, 15.978], [8.979, 3.137, 6.147], [7.355, 8.595, 16.179], [10.008, 3.449, 9.182], [3.98, 1.154, 12.961], [9.476, 3.151, 13.522], [3.735, 2.894, 22.009], [1.954, 6.575, 19.296], [8.978, 1.483, 21.524], [3.737, 1.521, 23.483], [1.988, 4.012, 21.707], [3.599, 0.097, 19.189], [0.236, 2.897, 22.004], [7.155, 2.648, 19.803], [5.416, 1.232, 19.356], [1.523, 5.481, 17.558], [5.484, 1.483, 21.523], [3.733, 6.781, 23.454], [2.025, 2.865, 17.965], [8.975, 7.804, 18.043], [7.193, 0.143, 19.653], [1.99, 9.268, 21.695], [5.479, 6.398, 19.444], [4.106, 8.566, 15.937], [7.236, 4.342, 23.528], [0.262, 5.297, 19.726], [3.732, 4.339, 23.529], [0.239, 8.152, 21.975], [5.484, 5.49, 23.093], [8.984, 4.009, 21.712], [8.991, 2.652, 17.912], [3.741, 9.578, 23.513], [8.988, 0.227, 23.101], [0.154, 9.143, 18.132], [5.483, 4.009, 21.717], [0.238, 4.342, 23.522], [7.238, 8.148, 21.979], [3.834, 3.902, 17.835], [0.235, 6.781, 23.447], [5.481, 6.736, 21.501], [3.815, 2.575, 19.821], [9.02, 6.426, 19.487], [5.493, 9.266, 21.698], [1.988, 6.741, 21.497], [1.406, 0.292, 17.461], [5.566, 7.682, 17.907], [7.233, 1.524, 23.484], [0.24, 9.579, 23.513], [0.238, 1.523, 23.474], [8.999, 1.217, 19.382], [3.74, 8.149, 21.977], [7.233, 6.782, 23.456], [7.336, 3.913, 18.236], [3.8, 7.814, 19.778], [8.943, 10.313, 17.867], [5.493, 2.493, 17.639], [8.98, 6.738, 21.498], [7.242, 9.578, 23.518], [9.005, 5.149, 17.82], [3.655, 5.327, 19.282], [0.24, 7.86, 19.813], [1.987, 5.49, 23.086], [0.271, 0.076, 19.634], [7.233, 2.895, 22.01], [0.225, 2.627, 19.829], [7.267, 9.138, 18.231], [8.985, 5.489, 23.088], [2.002, 8.156, 17.953], [7.204, 7.854, 19.866], [5.491, 0.227, 23.102], [1.991, 1.485, 21.522], [0.227, 3.97, 18.196], [8.988, 9.266, 21.696], [1.991, 0.227, 23.099], [5.591, 10.32, 17.714], [1.967, 1.337, 19.359], [3.915, 8.948, 17.894], [5.694, 5.064, 17.784], [10.336, 8.267, 15.896], [1.681, 0.299, 12.078], [3.714, 4.772, 16.074], [0.382, 4.593, 15.008], [1.269, 10.233, 14.922], [8.186, 2.109, 11.627], [6.203, 10.473, 14.706], [2.856, 6.783, 14.096], [5.411, 6.417, 15.67], [8.732, 7.08, 16.25], [8.819, 4.831, 14.383], [4.007, 9.309, 13.663], [10.133, 4.897, 11.933], [7.281, 5.299, 19.717], [1.988, 5.656, 15.55], [8.953, 10.197, 14.755], [5.228, 0.966, 16.12]]}, "structure_after_r2SCAN": {"cell_angstrom": [10.5, 10.5, 29.0], "elements": "Si O Si Si Si O O Si O O Si O O O O O Si O Si O O O O Si O Si Si O O O O Si O O O Si Si Si O O O Si Si Si Si O Si O O O O O O Si O O Si O O O O O O O O O Si O O Si O O Hf Hf O O O O Hf O Hf O O O O O O O Hf O O O O Hf Hf O O O Hf Hf O O Hf Hf O O O Hf O O O O O O O Hf Hf O Hf O O O O O O O O Hf O Hf O Hf Hf O O Hf O Hf O Hf O Hf Hf O O O O O O Mg O O La Mg Mg La Mg O Mg O Mg", "tags": "00010100000110000111010101100011010000111011011010101100001101001110101121222121112211121121222212212221221122112221221111221112121121122122111111111111111111111", "positions_angstrom": [[4.517, 4.554, 6.462], [3.075, 4.313, 7.155], [4.161, 9.939, 6.479], [7.95, 7.216, 12.432], [8.043, 7.101, 6.545], [4.559, 0.558, 10.411], [4.951, 3.144, 5.805], [3.866, 0.668, 8.96], [1.1, 3.578, 8.822], [8.564, 9.489, 8.911], [5.426, 1.963, 6.822], [8.611, 0.246, 11.305], [3.488, 1.153, 15.698], [9.339, 2.092, 8.55], [1.422, 2.11, 6.715], [8.844, 5.83, 5.948], [1.598, 0.598, 7.295], [9.047, 6.097, 12.838], [4.792, 1.805, 11.451], [8.333, 8.04, 11.098], [9.036, 8.365, 6.607], [5.134, 8.36, 11.885], [6.899, 2.22, 7.388], [0.472, 3.094, 14.285], [2.257, 0.732, 8.774], [5.313, 6.836, 11.392], [8.978, 9.442, 10.49], [7.51, 6.721, 8.042], [4.508, 1.939, 8.176], [8.569, 0.456, 6.653], [2.328, 8.243, 11.872], [1.087, 9.306, 11.778], [5.689, 4.797, 7.569], [3.924, 6.07, 11.702], [2.621, 10.382, 6.26], [6.006, 6.187, 8.341], [9.541, 4.578, 6.664], [8.461, 1.982, 7.169], [7.68, 8.301, 13.624], [5.749, 6.305, 9.918], [0.132, 9.197, 10.505], [9.264, 9.726, 7.443], [2.573, 6.636, 12.417], [10.52, 9.494, 14.567], [1.624, 3.633, 7.269], [6.242, 2.372, 11.606], [2.534, 1.725, 12.277], [5.227, 0.574, 6.007], [6.56, 6.327, 12.359], [0.638, 4.596, 6.404], [1.359, 5.714, 12.092], [5.017, 7.252, 7.62], [1.615, 2.664, 13.192], [7.624, 9.574, 14.647], [9.304, 4.631, 8.297], [4.519, 5.859, 5.471], [5.155, 7.275, 5.994], [0.322, 10.137, 7.488], [0.836, 2.169, 15.594], [3.329, 2.614, 11.15], [6.736, 7.377, 5.61], [0.172, 8.922, 13.072], [4.384, 8.617, 5.572], [4.37, 9.854, 8.118], [7.703, 5.734, 15.447], [9.591, 3.488, 10.728], [1.917, 0.948, 15.854], [8.979, 3.137, 6.147], [7.517, 8.696, 16.026], [10.008, 3.449, 9.182], [4.028, 1.219, 12.891], [9.525, 3.119, 13.53], [3.912, 2.825, 21.822], [2.122, 6.527, 19.113], [9.156, 1.414, 21.336], [3.914, 1.453, 23.296], [2.165, 3.943, 21.519], [3.772, 0.062, 19.038], [0.414, 2.828, 21.817], [7.326, 2.6, 19.621], [5.598, 1.201, 19.18], [1.675, 5.462, 17.382], [5.661, 1.414, 21.336], [3.91, 6.713, 23.267], [2.219, 2.84, 17.809], [9.142, 7.761, 17.849], [7.366, 0.1, 19.491], [2.168, 9.2, 21.508], [5.657, 6.357, 19.251], [4.267, 8.59, 15.782], [7.413, 4.274, 23.34], [0.443, 5.242, 19.551], [3.909, 4.271, 23.342], [0.416, 8.083, 21.788], [5.661, 5.421, 22.906], [9.161, 3.94, 21.525], [9.161, 2.6, 17.733], [3.919, 9.509, 23.326], [9.166, 0.158, 22.914], [0.33, 9.103, 17.959], [5.661, 3.941, 21.53], [0.415, 4.273, 23.334], [7.416, 8.08, 21.792], [4.024, 3.868, 17.648], [0.412, 6.713, 23.26], [5.658, 6.668, 21.314], [4.009, 2.538, 19.646], [9.198, 6.374, 19.287], [5.67, 9.198, 21.511], [2.165, 6.673, 21.31], [1.594, 0.26, 17.3], [5.728, 7.656, 17.719], [7.41, 1.455, 23.297], [0.417, 9.511, 23.326], [0.415, 1.454, 23.287], [9.18, 1.176, 19.2], [3.917, 8.081, 21.789], [7.41, 6.713, 23.268], [7.512, 3.882, 18.061], [3.98, 7.77, 19.604], [9.123, 10.278, 17.715], [5.676, 2.463, 17.448], [9.157, 6.669, 21.31], [7.42, 9.51, 23.331], [9.181, 5.083, 17.654], [3.822, 5.292, 19.088], [0.403, 7.807, 19.628], [2.164, 5.421, 22.898], [0.458, 0.029, 19.467], [7.41, 2.827, 21.823], [0.399, 2.576, 19.642], [7.436, 9.116, 18.071], [9.162, 5.421, 22.9], [2.178, 8.122, 17.784], [7.376, 7.796, 19.679], [5.668, 0.159, 22.915], [2.169, 1.417, 21.334], [0.402, 3.925, 18.009], [9.165, 9.198, 21.508], [2.168, 0.159, 22.912], [5.754, 10.302, 17.56], [2.143, 1.296, 19.186], [4.083, 8.93, 17.744], [5.862, 5.024, 17.615], [10.502, 8.393, 15.754], [1.78, 0.31, 11.926], [3.871, 4.765, 15.901], [0.497, 4.615, 14.894], [1.416, 10.35, 14.731], [8.215, 2.084, 11.528], [6.345, 10.536, 14.523], [2.95, 6.855, 14.002], [5.539, 6.419, 15.476], [8.881, 7.211, 16.001], [8.939, 4.834, 14.325], [4.03, 9.354, 13.573], [10.232, 4.92, 11.848], [7.457, 5.249, 19.543], [2.133, 5.65, 15.399], [9.098, 10.313, 14.608], [5.396, 0.982, 15.97]]}, "run_times": ["melt and quench of 2 cells with the learned potential PET-MAD, 64 runs (161 atoms): 1,964 to 5,217 s each on 4 vCPUs (AMD EPYC, Intel Xeon).", "r²SCAN relaxation, 127 runs (161 atoms): 102 to 968 s each on 16 vCPUs (AMD EPYC, Intel Xeon).", "HSE06 single point, 4 runs (161 atoms): 380 to 702 s each on 16 vCPUs (AMD EPYC, Intel Xeon)."]}